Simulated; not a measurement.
{"formula": "Y4NiRh3", "space_group": "Pmmm", "property": "relaxed structure and formation energy", "method": {"name": "r²SCAN", "program": "dft", "known_error": "On alloys and other crystals with few anions or none in our tests, it missed measured formation enthalpies by 0.05 eV per atom and volumes by 1.5% on average. Its competing phases and elements may have used one too. Put on one zero, their energies agreed within 0.13 meV per atom in nine of ten, but about one magnetic run in fifty ended in another state."}, "notes": ["A learned potential took the relaxation's first steps, and DFT finished it. No distortion of lower symmetry was looked for, except any that an order of spins or orbitals brings, so the crystal may be unstable against one.", "The hull is built from a list of measured and predicted phases of these elements, in the same method. Most of those were relaxed by a learned potential and then loosely by DFT, which in a few left the potential's cell as it was.", "In our tests the cohesive energies of 22 transition metals missed by 0.4 eV per atom on average, and a compound carries its elements' errors in proportion.", "The states at the Fermi level are averaged over about 0.1 eV.", "A label such as Y1 counts that element's sites, in the structure's order.", "The formation energy is relative to hcp Y (ferromagnetic in r²SCAN, unlike the real metal; the moments lower it by about 40 meV per atom), ferromagnetic fcc Ni and fcc Rh.", "Our list of phases has no other structure of this formula, so none was compared."], "values": {"formation_energy_eV_per_atom": -0.731, "energy_above_hull_meV_per_atom": 18, "cohesive_energy_eV_per_atom": 5.41, "band_gap_eV": 0.0, "states_at_fermi_level_per_eV_per_atom": 0.54, "unenhanced_sommerfeld_coefficient_mJ_per_K2_per_mol_of_atoms": 1.28, "density_g_per_cm3": 7.6, "volume_Å3_per_atom": 19.76, "magnetic_order": "none", "dimensions_of_bonding": 3, "is_polar": false, "nearest_neighbours_Å": {"Y–Ni": 2.93, "Y–Rh": 2.95}, "neighbours": {"Y1": "4 Rh at 2.95 Å, 4 Ni at 2.95 Å and 6 Y (2 at 3.38 and 4 at 3.40 Å)", "Y2": "8 Rh at 2.95 Å and 6 Y (2 at 3.38 and 4 at 3.43 Å)", "Y3": "2 Ni at 2.93 Å, 6 Rh (4 at 2.95 and 2 at 2.97 Å) and 6 Y (2 at 3.38, 2 at 3.40 and 2 at 3.43 Å)", "Ni": "8 Y (4 at 2.93 and 4 at 2.95 Å), 2 Ni at 3.38 Å and 4 Rh at 3.42 Å", "Rh1": "8 Y (4 at 2.95 and 4 at 2.97 Å) and 6 Rh (2 at 3.38 and 4 at 3.42 Å)", "Rh2": "8 Y at 2.95 Å, 4 Rh (2 at 3.38 and 2 at 3.42 Å) and 2 Ni at 3.42 Å"}, "lowest_mixture_of_other_formulas": [{"formula": "YRh", "space_group": "Pm-3m", "share_of_atoms": 0.75, "formation_energy_eV_per_atom": -0.874, "structure_is_from": "the Materials Project"}, {"formula": "YNi", "space_group": "Pnma", "share_of_atoms": 0.25, "formation_energy_eV_per_atom": -0.374, "structure_is_from": "the Materials Project"}], "energy_above_that_mixture_meV_per_atom": 18}, "structure": {"cell": {"a": 3.383, "b": 4.833, "c": 9.667}, "sites": [["Y", "1a", 0, 0, 0], ["Y", "1c", 0, 0, 0.5], ["Y", "2r", 0, 0.5, 0.2478], ["Ni", "1f", 0.5, 0.5, 0], ["Rh", "1h", 0.5, 0.5, 0.5], ["Rh", "2s", 0.5, 0, 0.2498]], "relaxed_in": "r²SCAN", "before_relaxation": {"source": "a calculated one from the Alexandria database", "space_group": "Pmmm", "cell": {"a": 3.385, "b": 4.887, "c": 9.765}, "sites": [["Y", "1a", 0, 0, 0], ["Y", "1c", 0, 0, 0.5], ["Y", "2r", 0, 0.5, 0.2478], ["Ni", "1f", 0.5, 0.5, 0], ["Rh", "1h", 0.5, 0.5, 0.5], ["Rh", "2s", 0.5, 0, 0.2497]]}}, "notes_on_the_results": {"notes": ["The relaxed crystal is itself among the listed phases, one from Alexandria.", "No lower state came from starting with parallel or opposed spins. The first, coarse run had moments, which died in the relaxation."]}, "run_times": {"relaxation_and_ground_state": ["The learned potential PET-OMat, first guess at the structure, which DFT may not use (8 atoms): 19 s on 4 vCPUs (AMD EPYC).", "r²SCAN single point, 8 runs (8 atoms): from 17 s (216 k-points, light settings) to 45 s (216 k-points, spin-polarised, light settings) on 4 vCPUs (AMD EPYC), summing to 3.3 min.", "r²SCAN single point, 5 runs (16 atoms, spin-polarised, light settings): from 16 s (96 k-points) to 24 s (108 k-points) on 16 vCPUs (AMD EPYC), summing to 99 s.", "r²SCAN relaxation, 3 runs (8 atoms, 4 steps): from 20 s (576 k-points) to 46 s (240 k-points, spin-polarised) on 16 vCPUs (AMD EPYC), summing to 92 s.", "r²SCAN single point with band energies (8 atoms, 288 k-points, bands at 255 k-points): 9 s on 16 vCPUs (AMD EPYC).", "Together these used 68 vCPU-minutes."]}}